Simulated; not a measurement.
{"formula": "NbIrSi", "space_group": "Pnma", "property": "Seebeck coefficient against doping and temperature", "of": {"carriers": "electrons"}, "method": {"name": "Boltzmann equation at a constant relaxation time, on HSE06's bands with spin–orbit coupling, as our own script fitted them to its levels and r²SCAN's", "program": "The DFT code and BoltzTraP2 26.3.1", "known_error": "In our tests on five undoped semimetals at 300 K, it had the wrong sign in two, and missed the measured coefficients by 8 to 79 μV/K, while it gave another, Fe₂VAl, a false gap of about 1 eV. In later tests with the DFT code on ScAs and WSi₂, whose bands overlap by over 1 eV, it had the right signs, and missed their small coefficients by up to 7 μV/K. Our only test on a doped crystal whose bands overlap by over 0.1 eV in r²SCAN was Cu₃SbSe₄, which is really a semiconductor, and there it missed measured coefficients by up to 370 μV/K."}, "notes": ["BoltzTraP2 interpolated the bands from 718 k-points that symmetry leaves distinct, and misses further points near the edges by about 4 meV.", "Each mass is that of one parabolic band with as many electrons and the same conductivity or Seebeck coefficient. Those are of the electrons alone, and count the undoped crystal's own among them.", "The values without an axis are for grains of all orientations side by side.", "While one sign of carrier conducts, the coefficient depends on how the relaxation time changes with energy, and not on its length. The second set of values has scattering in proportion to the density of states, which in doped crystals missed measurements by more, nearly always falling short, and sometimes had the wrong sign. Among undoped semimetals it had the measured sign in CoSi, NbP, NbAs, TaAs and ScAs, but on r²SCAN's bands not in Fe₂VAl.", "Doping only moves the Fermi level in the static crystal's bands, which is crude at 10²¹ per cm³. Phonon drag and polarons are left out, and whether the crystal can be so doped or so heated isn't calculated."], "caution": "Some of these results are doubtful; see the notes after them.", "structure": {"cell": {"a": 6.437, "b": 3.788, "c": 7.283}, "sites": [["Nb", "4c", 0.0237, 0.25, 0.1719], ["Ir", "4c", 0.1453, 0.25, 0.564], ["Si", "4c", 0.2703, 0.25, 0.8757]], "relaxed_in": "r²SCAN", "starting_structure": "a measured one from the Crystallography Open Database"}, "values": {"net_doping_per_cm3": [1e+18, 1e+19, 1e+20, 1e+21], "seebeck_coefficient_microvolt_per_K": {"300 K": [-1, -1, -2, -7], "600 K": [-4, -4, -4, -9], "900 K": [-3, -3, -4, -10]}, "seebeck_coefficient_with_scattering_by_density_of_states_microvolt_per_K": {"300 K": [7, 7, 6, -8], "600 K": [-2, -1, -1, 0], "900 K": [-5, -5, -4, 5]}, "seebeck_coefficient_by_axis_microvolt_per_K": {"a": {"300 K": [-3, -3, -2, 1], "600 K": [-4, -4, -4, 3], "900 K": [-2, -2, -1, 3]}, "b": {"300 K": [-5, -5, -6, -15], "600 K": [-12, -12, -13, -22], "900 K": [-14, -14, -15, -26]}, "c": {"300 K": [8, 8, 7, -3], "600 K": [11, 11, 10, 1], "900 K": [13, 13, 12, 4]}}, "conductivity_over_relaxation_time_1e18_per_ohm_m_s": {"300 K": [61, 61, 61, 65], "600 K": [63, 63, 63, 66], "900 K": [64, 64, 64, 66]}, "conductivity_over_relaxation_time_by_axis_1e18_per_ohm_m_s": {"a": {"300 K": [62, 62, 63, 62], "600 K": [61, 61, 61, 62], "900 K": [60, 60, 60, 60]}, "b": {"300 K": [76, 76, 77, 88], "600 K": [79, 79, 80, 90], "900 K": [84, 84, 84, 92]}, "c": {"300 K": [46, 46, 45, 44], "600 K": [47, 47, 47, 45], "900 K": [48, 48, 48, 47]}}, "undoped_seebeck_coefficient_microvolt_per_K": {"300 K": -1, "600 K": -4, "900 K": -3}, "undoped_seebeck_coefficient_with_scattering_by_density_of_states_microvolt_per_K": {"300 K": 7, "600 K": -2, "900 K": -5}, "undoped_seebeck_coefficient_by_axis_microvolt_per_K": {"a": {"300 K": -3, "600 K": -4, "900 K": -2}, "b": {"300 K": -5, "600 K": -12, "900 K": -14}, "c": {"300 K": 8, "600 K": 11, "900 K": 13}}, "undoped_conductivity_over_relaxation_time_1e18_per_ohm_m_s": {"300 K": 61, "600 K": 63, "900 K": 64}, "undoped_conductivity_over_relaxation_time_by_axis_1e18_per_ohm_m_s": {"a": {"300 K": 62, "600 K": 61, "900 K": 60}, "b": {"300 K": 76, "600 K": 79, "900 K": 84}, "c": {"300 K": 46, "600 K": 47, "900 K": 48}}, "undoped_carriers_of_each_sign_per_cm3": {"300 K": 5.5e+20, "600 K": 6.3e+20, "900 K": 7.7e+20}, "fermi_level_above_the_conduction_band_bottom_eV": {"300 K": [0.23, 0.23, 0.24, 0.32], "600 K": [0.22, 0.23, 0.23, 0.32], "900 K": [0.22, 0.23, 0.23, 0.32]}, "conductivity_mass_in_electron_masses": {"300 K": [0.45, 0.45, 0.46, 0.6], "600 K": [0.51, 0.51, 0.52, 0.67], "900 K": [0.61, 0.61, 0.63, 0.77]}, "seebeck_mass_in_electron_masses": {"300 K": [0.96, 0.96, 0.98, 0.91], "600 K": [0.93, 0.93, 0.93, 0.86], "900 K": [0.92, 0.92, 0.92, 0.87]}, "highest_power_factor_over_relaxation_time_1e10_W_per_m_K2_s": {"300 K": 0.31, "600 K": 0.54, "900 K": 0.67}, "doping_at_that_power_factor_per_cm3": {"300 K": 1e+21, "600 K": 1e+21, "900 K": 1e+21}, "seebeck_coefficient_at_that_power_factor_microvolt_per_K": {"300 K": -7, "600 K": -9, "900 K": -10}, "overlap_of_these_bands_eV": 0.47}, "ground_state": {"method": "r²SCAN", "program": "dft", "energy_above_hull_meV_per_atom": 0, "magnetic_order": "none"}, "notes_on_the_results": {"notes": ["The bands are r²SCAN's, corrected by a fit to HSE06's own levels at 66 k-points. Near the edges the fit misses a point that is left out of it by about 24 meV, on average.", "The bands have an overlap of 0.47 eV, against an overlap of 0.37 eV in r²SCAN with spin–orbit coupling. A narrow gap or an overlap can change much with the method, and these results with it.", "Within 0.3 eV of their bottom, the conduction bands have minima at a point near k = (0.2, 0, 0.33) (4 valleys). Here k is in the reciprocal axes of the conventional cell. Valleys with a barrier of under 15 meV between them count as one.", "If the real crystal has a gap, even HSE06 may leave it too narrow or closed, since the structure was relaxed without one, which can move the bonds that set it.", "The undoped crystal's own electrons and holes change the coefficient by 10 μV/K or more up to 10²¹ per cm³ at 300 K, up to 10²¹ at 600 K and up to 10²¹ at 900 K, and the second set's often at heavier doping and lower temperature too. Those values hang on the overlap, and on giving electrons and holes the same relaxation time.", "The undoped values hang on the overlap, and the coefficient above all on the assumption that electrons and holes have the same relaxation time. At 300 K the two sets disagree even in its sign, so the bands alone don't settle it.", "The highest power factor is sought among the dopings of 10¹⁷ to 10²¹ per cm³ that give the coefficient the carriers' own sign, and leave the Fermi level within 0.5 eV of the overlap. At 300, 600 and 900 K it is still rising at one of those limits. At 300, 600 and 900 K its coefficient is under 100 μV/K in size, so the carriers' own conduction of heat would leave a poor thermoelectric."]}, "run_times": {"this_property": ["r²SCAN+SOC single point with band energies, 13 runs (12 atoms, 320 k-points): from 23 s (bands at 12 k-points) to 50 s (bands at 85 k-points) on 16 vCPUs (AMD EPYC), summing to 7.5 min.", "Gaussian-process model of a hybrid's correction to the bands, 5 runs: 2 to 3 s each on 4 vCPUs (Intel Xeon), summing to 14 s.", "HSE06+SOC single point with band energies, 5 runs (12 atoms, 45 k-points, light settings): from 7.9 min (bands at 9 k-points) to 9.8 min (bands at 12 k-points) on 16 vCPUs (AMD EPYC), summing to 45 min.", "BoltzTraP2, band interpolation and Boltzmann transport (12 atoms, 12 bands, 718 irreducible k-points): 24 s on 4 vCPUs (Intel Xeon).", "BoltzTraP2, band interpolation and search for valleys (12 atoms, 12 bands, 718 irreducible k-points): 19 s on 4 vCPUs (Intel Xeon).", "Together these used 14 vCPU-hours."]}}